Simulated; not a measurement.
{"formula": "C8H9ClO2", "space_group": "Pnma", "property": "Bader charges", "method": {"name": "r²SCAN+rVV10, with Bader's analysis of the density", "program": "our DFT code", "known_error": "In our tests on over 100 crystals, our DFT code's and VASP's mean charges of an element differed by 0.01 e in the median, and by about 0.3 e at most, in perchlorates, where our DFT code's match a calculation with all the electrons."}, "notes": ["Sites are numbered by element in the order of the structure's list, and are given only where an element's atoms differ by 0.05 e or more.", "A Bader charge is not an oxidation state: in a salt it's usually smaller, and in an alloy it also counts how the atoms share the space.", "Our own script averages the atoms' charges, and gives any maximum of the density on a bond between two like atoms of a non-metal or metalloid to those atoms.", "The remaining notes are on the crystal's structure and ground state.", "In a crystal of molecules, the gap in r²SCAN+rVV10 was typically 35 to 45% narrower than by G₀W₀ in our tests."], "values": {"mean_charges_e": {"C": 0.25, "H": 0.07, "O": -1.16, "Cl": -0.27}, "charges_of_unlike_sites_e": {"C1": 0.02, "C2": -0.02, "C3": 0.02, "C4": 0.53, "C5": 0.45, "H1": 0.08, "H2": 0.11, "H3": 0.06, "H4": 0.05, "H5": 0.04}, "mean_basin_volumes_Å3": {"C": 9.4, "H": 6.1, "O": 14.1, "Cl": 28.9}}, "structure": {"cell": {"a": 11.882, "b": 13.297, "c": 4.756}, "sites": [["C", "4c", 0.0804, 0.25, 0.1119], ["C", "4c", 0.4158, 0.25, 0.8026], ["C", "8d", 0.0411, 0.1587, 0.0134], ["C", "8d", 0.0416, 0.6599, 0.1953], ["C", "8d", 0.1614, 0.5618, 0.4907], ["H", "4c", 0.3533, 0.25, 0.9677], ["H", "8d", 0.0702, 0.0874, 0.0948], ["H", "8d", 0.1321, 0.5938, 0.689], ["H", "8d", 0.1781, 0.0182, 0.5177], ["H", "8d", 0.238, 0.6004, 0.4227], ["O", "8d", 0.0763, 0.5678, 0.2805], ["Cl", "4c", 0.1841, 0.25, 0.3722]], "relaxed_in": "r²SCAN+rVV10", "starting_structure": "a measured one from the Crystallography Open Database"}, "ground_state": {"method": "r²SCAN+rVV10", "program": "our DFT code", "energy_above_hull_meV_per_atom": 241, "magnetic_order": "none"}, "notes_on_the_results": {"notes": ["The remaining notes are on the crystal's structure and ground state.", "Its volume ends 5% smaller than in the measured structure from which it began. The calculation leaves out thermal and zero-point expansion."]}, "run_times": {"this_property": ["Our DFT code, r²SCAN+rVV10 single point with Bader charges (80 atoms, 72 k-points): 82 s on 16 vCPUs (Intel Xeon)."]}}